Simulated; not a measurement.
{"formula": "Ni7Ga", "space_group": "Fm-3m", "property": "magnetic moments under pressure", "method": {"name": "r²SCAN, from cells of slightly less and more volume with the shape and atoms relaxed, at 0 K", "program": "dft", "known_error": "In our tests of r²SCAN on three strongly magnetic metals, the net moment's fall with pressure was within 12% of the measured one in two of them, but three times too small in YFe₂, and in 29 crystals whose d ln m/d ln V was 1 or more, another meta-GGA found no magnetic order in half, and typically differed by a factor of two in the rest."}, "notes": ["The remaining notes are on the crystal's structure and ground state.", "r²SCAN can give a metal moments that are too large, or that the real one lacks, and can choose the wrong order."], "structure": {"cell": {"a": 7.019}, "sites": [["Ni", "4a", 0, 0, 0], ["Ni", "24d", 0, 0.25, 0.25], ["Ga", "4b", 0.5, 0.5, 0.5]], "relaxed_in": "r²SCAN", "starting_structure": "a calculated one from the Alexandria database"}, "values": {"log_moment_slope_with_log_volume": 0.99, "hydrostatic_bulk_modulus_GPa": 200}, "ground_state": {"method": "r²SCAN", "program": "dft", "energy_above_hull_meV_per_atom": 17, "magnetic_order": "ferromagnetic"}, "notes_on_the_results": {"notes": ["With 2% less and more volume (steps of 0.02 in ln V), and the shape and atoms relaxed, in the same magnetic order, the pressure changes by +4.34 and −3.66 GPa, which is a bulk modulus of 200 GPa.", "The integral of the spin density's size, which is 0.64 μB per atom, changes by −2.14% when squeezed and by +1.80% when stretched, so d ln m/d ln V is 0.99. The net moment changes by −0.076 and +0.068 μB per formula unit."]}, "run_times": {"this_property": ["r²SCAN relaxation in a fixed cell, 3 runs (8 atoms, 1,024 k-points, spin-polarised, 1 step): 9 to 14 s each on 16 vCPUs (AMD EPYC), summing to 32 s."]}}